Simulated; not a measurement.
{"formula": "Ag5MnBr12", "space_group": "C2/m", "property": "Bader charges", "method": {"name": "r²SCAN+rVV10, with Bader's analysis of the density", "program": "our DFT code", "known_error": "In our tests on over 100 crystals, our DFT code's and VASP's mean charges of an element differed by 0.01 e in the median, and by about 0.3 e at most, in perchlorates, where our DFT code's match a calculation with all the electrons."}, "notes": ["Sites are numbered by element in the order of the structure's list, and are given only where an element's atoms differ by 0.05 e or more.", "A Bader charge is not an oxidation state: in a salt it's usually smaller, and in an alloy it also counts how the atoms share the space.", "Our own script averages the atoms' charges, and gives any maximum of the density on a bond between two like atoms of a non-metal or metalloid to those atoms.", "Electrons between the atoms, as in an electride, count as an atom's unless the density has a maximum there.", "The remaining notes are on the crystal's structure and ground state.", "Without a U, r²SCAN+rVV10 can turn an insulating oxide or halide with moments into a metal.", "r²SCAN+rVV10 can give a metal moments that are too large, or that the real one lacks, and can choose the wrong order."], "values": {"mean_charges_e": {"Ag": 0.64, "Mn": 1.4, "Br": -0.38}, "charges_of_unlike_sites_e": {"Br1": -0.42, "Br2": -0.34, "Br3": -0.43, "Br4": -0.34}, "mean_basin_volumes_Å3": {"Ag": 18.0, "Mn": 10.7, "Br": 31.5}}, "structure": {"cell": {"a": 6.615, "b": 12.043, "c": 12.223, "beta": 79.66}, "sites": [["Ag", "2a", 0, 0, 0], ["Ag", "4g", 0, 0.3328, 0], ["Ag", "4h", 0, 0.1688, 0.5], ["Mn", "2d", 0, 0.5, 0.5], ["Br", "4i", 0.1676, 0, 0.6262], ["Br", "4i", 0.2683, 0, 0.1293], ["Br", "8j", 0.1304, 0.3464, 0.6242], ["Br", "8j", 0.2293, 0.1678, 0.8704]], "relaxed_in": "r²SCAN+rVV10", "starting_structure": "a calculated one from the Alexandria database"}, "ground_state": {"method": "r²SCAN+rVV10", "program": "our DFT code", "energy_above_hull_meV_per_atom": 40, "magnetic_order": "ferrimagnetic"}, "run_times": {"this_property": ["Our DFT code, r²SCAN+rVV10 single point with Bader charges (18 atoms, 192 k-points, spin-polarised): 1.8 min on 16 vCPUs (Intel Xeon)."]}}